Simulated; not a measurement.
{"material": "VH₂ on InP(001)", "family": "metallic compounds on III–V and II–VI semiconductors", "design": {"semiconductor": "InP", "face": "(001)", "contact": "VH2"}, "name": "VH₂ on InP(001)", "semiconductor": "InP", "semiconductor_face": "(001)", "contact": "VH2", "contact_structure": "relaxed from COD 1538936", "contact_space_group": "Fm-3m", "spin": "none, so any magnetic order is left out", "terminating_element": null, "segregated_element": null, "method": "Periodic cells of alternating semiconductor and contact, each with two interfaces and its own orientation of the contact, which takes the strain. The learned potential PET-MAD chose each cell's endings and arrangement. Our DFT code then relaxed all but the semiconductor's middle in r²SCAN (PAW, 480 eV). A barrier joins r²SCAN's Fermi level to the bulk's HSE06 band edges through the electrostatic potential in that middle, with spin–orbit coupling in the valence edge. It and the interface energy are means of the cell's two interfaces. The interface energy is against the bulk semiconductor and the strained contact, whose strain energy is the learned potential's, at the chemical potentials given, which are in the middle of any range that is left free, and against the pure element for any added atoms. That with no reservoir has each cell at the potentials that favour it least, of those that the two crystals allow. A relaxation has settled once its forces are under 0.12 eV/Å and the next step promises under 0.03 eV, or once they are under 0.35 eV/Å and two steps have gained under 0.03 eV.", "check_against_measurements": {"summary": "This method failed its comparison with measurements on such contacts. Against 47 published barriers of cleanly laid contacts on III–V crystals, nearly all pure metals and two on an antimony-covered face, it was 0.30 eV off (root mean square), and 0.19 eV too low on average. The difference between two contacts on one crystal was 0.22 eV off, which is worse than the 0.17 eV of predicting none, though the difference between two semiconductors under one metal did beat that. These compounds, the ordered alloys and interface energies are unchecked. So these values are this method's, and aren't known to be a real contact's.", "properties": {}}, "notes": ["every interface is clean and at 0 K; the search lets the outer 3 to 4 Å of each crystal mix, which for a reactive metal can take up most or all of the contact, as that may be only 11 Å thick", "the search is short and can miss the lowest arrangement, and the barriers have no image lowering or band bending", "the k-mesh is shifted to leave out the zone's centre, so states at a band's very edge aren't sampled; a negative barrier means that the Fermi level lies in the band, and its size is rough", "VASP supplied the band edges' small steps from the k-mesh to the true extrema, and the spin–orbit shift"], "caution": "Some of these results are doubtful; see the notes after them.", "electron_barrier_eV": 0.21, "hole_barrier_eV": 1.12, "hse06_band_gap_eV": 1.34, "interface_energy_J_per_m2": 0.73, "interface_energy_with_no_reservoir_J_per_m2": 1.36, "values_are": "means over the cells", "cells_without_a_result": 0, "barrier_standard_error_eV": 0.13, "barrier_standard_error_is": "from these cells' scatter", "chemical_potentials_against_the_elements_eV": {"In": -0.38, "P": -0.38, "V": -0.35, "H": -0.18}, "cells": [{"contact_face": "(100)", "contact_strains_percent": [-0.3, -0.3], "area_angstrom2": 69.7, "formula": "H97In32P39V56", "electron_barrier_eV": 0.08, "hole_barrier_eV": 1.25, "interface_energy_J_per_m2": 0.73, "k_mesh": [4, 4, 1], "largest_force_eV_per_angstrom": 0.09, "relaxation_settled": true, "thickest_mixed_layer_angstrom": 0.0, "contact_atoms": 153, "contact_atoms_over_3.6_angstrom_from_the_semiconductors": 93, "structure_from_the_learned_potential": {"lattice_angstrom": [[8.349, 0.0, 0.0], [0.0, 8.349, 0.0], [2.003, 2.107, 39.502]], "species": ["H", "H", "H", "H", "H", "H", "H", "H", "H", "H", "H", "H", "H", "H", "H", "H", "V", "V", "V", "V", "V", "V", "V", "V", "H", "H", "H", "H", "H", "H", "H", "H", "H", "H", "H", "H", "H", "H", "V", "V", "V", "V", "V", "V", "V", "V", "H", "H", "P", "P", "P", "P", "P", "P", "In", "In", "In", "In", "P", "P", "P", "P", "In", "In", "In", "In", "P", "P", "P", "P", "In", "In", "In", "In", "P", "P", "P", "P", "In", "In", "In", "In", "P", "P", "P", "P", "In", "In", "In", "In", "P", "P", "P", "P", "In", "In", "In", "In", "P", "P", "P", "P", "In", "In", "In", "In", "P", "P", "P", "P", "In", "In", "In", "In", "P", "P", "P", "P", "P", "H", "V", "V", "V", "V", "V", "V", "V", "V", "H", "H", "H", "H", "H", "H", "H", "H", "H", "H", "H", "H", "H", "H", "H", "H", "V", "V", "V", "V", "V", "V", "V", "V", "H", "H", "H", "H", "H", "H", "H", "H", "H", "H", "H", "H", "H", "H", "H", "H", "V", "V", "V", "V", "V", "V", "V", "V", "H", "H", "H", "H", "H", "H", "H", "H", "H", "H", "H", "H", "H", "H", "H", "H", "V", "V", "V", "V", "V", "V", "V", "V", "H", "H", "H", "H", "H", "H", "H", "H", "H", "H", "H", "H", "H", "H", "H", "H", "V", "V", "V", "V", "V", "V", "V", "V"], "cartesian_positions_angstrom": [[5.301, 5.197, -16.667], [7.389, 1.029, -16.665], [5.298, 7.288, -16.66], [7.391, 3.109, -16.659], [7.386, 5.196, -16.661], [5.302, 1.017, -16.661], [3.203, 5.186, -16.645], [5.305, 3.116, -16.648], [7.383, 7.287, -16.647], [3.207, 3.111, -16.644], [1.128, 7.288, -16.641], [1.131, 1.012, -16.639], [1.13, 3.113, -16.638], [3.204, 7.287, -16.637], [1.126, 5.191, -16.632], [3.207, 1.015, -16.632], [4.259, 6.228, -15.623], [4.278, 2.087, -15.612], [0.079, 2.057, -15.612], [0.06, 6.262, -15.604], [6.364, 8.33, -15.61], [6.332, 4.154, -15.61], [2.182, 4.148, -15.567], [2.156, 8.323, -15.56], [5.297, 7.31, -14.609], [7.395, 3.15, -14.591], [3.222, 7.245, -14.558], [5.308, 1.034, -14.555], [3.226, 1.046, -14.553], [5.329, 5.195, -14.559], [1.112, 5.22, -14.549], [1.116, 3.072, -14.55], [7.359, 1.024, -14.547], [7.385, 5.194, -14.544], [3.257, 5.195, -14.538], [3.259, 3.078, -14.537], [1.071, 7.256, -14.529], [1.079, 1.025, -14.528], [6.422, 6.373, -13.548], [6.257, 2.212, -13.538], [4.247, 8.31, -13.452], [4.353, 4.076, -13.451], [0.106, 4.14, -13.433], [8.339, 8.262, -13.435], [2.184, 6.223, -13.359], [2.16, 2.05, -13.354], [6.548, 8.063, -13.064], [6.104, 3.88, -12.997], [2.148, 8.306, -12.357], [2.209, 4.136, -12.348], [4.444, 6.226, -12.179], [8.222, 2.056, -12.139], [4.367, 1.978, -12.128], [8.287, 6.161, -12.104], [2.058, 6.259, -10.378], [2.0, 2.086, -10.378], [6.283, 6.264, -10.373], [6.277, 2.091, -10.371], [6.263, 4.176, -8.917], [6.278, 8.35, -8.919], [2.088, 8.35, -8.855], [2.076, 4.174, -8.85], [4.178, 4.175, -7.391], [4.188, 8.35, -7.395], [-0.014, 4.178, -7.379], [-0.004, 8.347, -7.379], [4.182, 6.263, -5.931], [4.184, 2.086, -5.93], [-0.006, 6.262, -5.921], [-0.004, 2.087, -5.925], [6.262, 2.087, -4.428], [6.262, 6.262, -4.428], [2.087, 2.087, -4.428], [2.087, 6.262, -4.428], [6.262, 4.174, -2.952], [6.262, 0.0, -2.952], [2.087, 4.174, -2.952], [2.087, 0.0, -2.952], [0.0, 8.349, -1.476], [0.0, 4.174, -1.476], [4.174, 8.349, -1.476], [4.174, 4.174, -1.476], [0.0, 2.087, 0.0], [0.0, 6.262, 0.0], [4.174, 2.087, 0.0], [4.174, 6.262, 0.0], [2.087, 6.262, 1.476], [2.087, 2.087, 1.476], [6.262, 6.262, 1.476], [6.262, 2.087, 1.476], [2.087, 0.0, 2.952], [2.087, 4.174, 2.952], [6.262, 0.0, 2.952], [6.262, 4.174, 2.952], [4.174, 4.174, 4.428], [4.174, 8.349, 4.428], [0.0, 4.174, 4.428], [0.0, 0.0, 4.428], [4.172, 6.259, 5.923], [4.173, 2.088, 5.924], [0.0, 6.259, 5.925], [-0.0, 2.087, 5.926], [6.259, 2.092, 7.383], [6.259, 6.26, 7.381], [2.086, 2.085, 7.386], [2.086, 6.267, 7.386], [6.261, -0.0, 8.866], [2.093, 8.349, 8.878], [6.257, 4.176, 8.882], [2.081, 4.175, 8.887], [4.172, 4.178, 10.333], [8.338, 4.179, 10.335], [8.315, -0.0, 10.378], [4.213, 0.001, 10.389], [8.283, 2.191, 12.079], [8.286, 6.162, 12.084], [4.227, 2.202, 12.086], [4.221, 6.15, 12.091], [2.077, 0.0, 12.275], [6.278, 4.176, 12.911], [4.155, 8.348, 13.304], [0.002, 8.347, 13.314], [2.08, 2.042, 13.348], [2.078, 6.302, 13.349], [6.258, 2.244, 13.411], [6.26, 6.099, 13.414], [8.21, 4.174, 13.425], [4.283, 4.172, 13.44], [5.223, 1.058, 14.398], [5.224, 7.29, 14.4], [7.283, 1.06, 14.403], [7.282, 7.29, 14.405], [1.027, 5.204, 14.423], [1.027, 3.143, 14.424], [3.123, 5.205, 14.429], [3.121, 3.141, 14.43], [3.153, 7.301, 14.456], [3.153, 1.048, 14.456], [1.002, 1.049, 14.459], [1.003, 7.299, 14.458], [5.217, 3.144, 14.573], [5.214, 5.202, 14.574], [7.29, 3.147, 14.574], [7.293, 5.2, 14.576], [6.252, 0.002, 15.43], [2.075, 4.176, 15.457], [2.079, 0.001, 15.48], [4.159, 2.076, 15.53], [-0.002, 2.078, 15.531], [4.16, 6.276, 15.53], [8.346, 6.274, 15.532], [6.252, 4.176, 15.605], [7.282, 7.322, 16.54], [5.224, 1.028, 16.54], [7.282, 1.028, 16.54], [5.224, 7.321, 16.54], [3.11, 3.139, 16.548], [3.111, 5.21, 16.548], [1.045, 5.21, 16.55], [1.045, 3.138, 16.55], [3.112, 7.318, 16.557], [3.112, 1.031, 16.557], [1.045, 1.032, 16.557], [1.045, 7.317, 16.558], [5.192, 5.235, 16.598], [7.313, 3.115, 16.599], [7.312, 5.234, 16.599], [5.192, 3.114, 16.599], [4.168, 0.001, 17.598], [2.079, 6.264, 17.6], [4.153, 4.176, 17.615], [2.079, 2.088, 17.6], [8.339, 0.002, 17.598], [6.253, 6.279, 17.611], [8.352, 4.176, 17.617], [6.253, 2.074, 17.612], [5.206, 7.311, 18.658], [3.118, 5.223, 18.659], [5.209, 3.128, 18.661], [3.124, 1.042, 18.653], [1.038, 7.308, 18.653], [7.298, 5.221, 18.661], [1.042, 3.127, 18.66], [7.301, 1.038, 18.657], [1.043, 5.221, 18.66], [7.298, 3.126, 18.662], [1.037, 1.04, 18.653], [7.301, 7.309, 18.658], [5.209, 5.219, 18.661], [3.119, 3.124, 18.66], [5.206, 1.037, 18.658], [3.124, 7.305, 18.654], [2.082, 0.001, 19.703], [8.345, 6.265, 19.71], [2.083, 4.177, 19.712], [8.343, 2.087, 19.71], [6.253, 0.002, 19.711], [4.166, 6.264, 19.711], [6.254, 4.176, 19.705], [4.167, 2.087, 19.71], [3.127, 7.307, 20.761], [1.043, 5.224, 20.759], [3.128, 3.13, 20.762], [1.041, 1.045, 20.757], [7.3, 7.305, 20.757], [5.208, 5.215, 20.762], [7.297, 3.128, 20.76], [5.208, 1.041, 20.762], [7.3, 5.219, 20.758], [5.21, 3.128, 20.762], [7.297, 1.046, 20.758], [5.21, 7.304, 20.761], [3.13, 5.214, 20.763], [1.04, 3.127, 20.759], [3.128, 1.038, 20.762], [1.044, 7.303, 20.759], [8.346, 0.007, 21.804], [6.254, 6.26, 21.811], [8.345, 4.181, 21.804], [6.249, 2.087, 21.814], [4.169, -0.001, 21.82], [2.092, 6.263, 21.814], [4.17, 4.172, 21.82], [2.087, 2.086, 21.813]]}, "structure_relaxed_in_r2scan": {"lattice_angstrom": [[8.349, 0.0, 0.0], [0.0, 8.349, 0.0], [2.02, 2.123, 39.496]], "species": ["H", "H", "H", "H", "H", "H", "H", "H", "H", "H", "H", "H", "H", "H", "H", "H", "V", "V", "V", "V", "V", "V", "V", "V", "H", "H", "H", "H", "H", "H", "H", "H", "H", "H", "H", "H", "H", "H", "V", "V", "V", "V", "V", "V", "V", "V", "H", "H", "P", "P", "P", "P", "P", "P", "In", "In", "In", "In", "P", "P", "P", "P", "In", "In", "In", "In", "P", "P", "P", "P", "In", "In", "In", "In", "P", "P", "P", "P", "In", "In", "In", "In", "P", "P", "P", "P", "In", "In", "In", "In", "P", "P", "P", "P", "In", "In", "In", "In", "P", "P", "P", "P", "In", "In", "In", "In", "P", "P", "P", "P", "In", "In", "In", "In", "P", "P", "P", "P", "P", "H", "V", "V", "V", "V", "V", "V", "V", "V", "H", "H", "H", "H", "H", "H", "H", "H", "H", "H", "H", "H", "H", "H", "H", "H", "V", "V", "V", "V", "V", "V", "V", "V", "H", "H", "H", "H", "H", "H", "H", "H", "H", "H", "H", "H", "H", "H", "H", "H", "V", "V", "V", "V", "V", "V", "V", "V", "H", "H", "H", "H", "H", "H", "H", "H", "H", "H", "H", "H", "H", "H", "H", "H", "V", "V", "V", "V", "V", "V", "V", "V", "H", "H", "H", "H", "H", "H", "H", "H", "H", "H", "H", "H", "H", "H", "H", "H", "V", "V", "V", "V", "V", "V", "V", "V"], "cartesian_positions_angstrom": [[5.278, 5.178, -16.657], [7.364, 1.006, -16.656], [5.272, 7.284, -16.655], [7.37, 3.108, -16.656], [7.374, 5.183, -16.652], [5.268, 1.008, -16.653], [3.173, 5.168, -16.647], [5.284, 3.112, -16.621], [7.357, 7.286, -16.62], [3.185, 3.097, -16.642], [1.106, 7.271, -16.642], [1.118, 0.995, -16.646], [1.121, 3.106, -16.646], [3.17, 7.282, -16.645], [1.11, 5.175, -16.628], [3.182, 0.999, -16.629], [4.213, 6.218, -15.641], [4.235, 2.07, -15.62], [0.078, 2.045, -15.637], [0.056, 6.244, -15.622], [6.316, 8.333, -15.605], [6.327, 4.156, -15.606], [2.167, 4.128, -15.574], [2.122, 8.303, -15.572], [5.238, 7.285, -14.615], [7.404, 3.116, -14.608], [3.182, 7.228, -14.546], [5.26, 1.04, -14.567], [3.189, 1.035, -14.553], [5.261, 5.194, -14.582], [1.1, 5.209, -14.55], [1.107, 3.056, -14.54], [7.379, 1.024, -14.578], [7.383, 5.211, -14.565], [3.232, 5.184, -14.522], [3.253, 3.076, -14.52], [1.036, 7.25, -14.518], [1.058, 1.011, -14.517], [6.358, 6.326, -13.59], [6.279, 2.159, -13.588], [4.211, 8.314, -13.493], [4.315, 4.101, -13.468], [0.08, 4.142, -13.483], [8.323, 8.278, -13.465], [2.152, 6.204, -13.432], [2.142, 2.03, -13.429], [6.496, 8.11, -13.28], [6.136, 3.938, -13.257], [2.108, 8.292, -12.36], [2.187, 4.118, -12.357], [4.428, 6.238, -12.202], [8.191, 2.064, -12.178], [4.398, 2.0, -12.182], [8.222, 6.181, -12.162], [2.116, 6.252, -10.428], [2.075, 2.076, -10.427], [6.284, 6.274, -10.375], [6.287, 2.1, -10.374], [6.271, 4.184, -8.894], [6.279, 8.358, -8.895], [2.098, 8.341, -8.862], [2.086, 4.167, -8.864], [4.168, 4.175, -7.391], [4.177, 8.352, -7.388], [0.015, 4.177, -7.381], [0.022, 8.35, -7.383], [4.183, 6.262, -5.91], [4.184, 2.089, -5.908], [-0.006, 6.264, -5.903], [-0.006, 2.088, -5.905], [6.262, 2.087, -4.428], [6.262, 6.262, -4.428], [2.087, 2.087, -4.428], [2.087, 6.262, -4.428], [6.262, 4.174, -2.952], [6.262, 0.0, -2.952], [2.087, 4.174, -2.952], [2.087, 0.0, -2.952], [0.0, 8.349, -1.476], [0.0, 4.174, -1.476], [4.174, 8.349, -1.476], [4.174, 4.174, -1.476], [0.0, 2.087, 0.0], [0.0, 6.262, 0.0], [4.174, 2.087, 0.0], [4.174, 6.262, 0.0], [2.087, 6.262, 1.476], [2.087, 2.087, 1.476], [6.262, 6.262, 1.476], [6.262, 2.087, 1.476], [2.087, 0.0, 2.952], [2.087, 4.174, 2.952], [6.262, 0.0, 2.952], [6.262, 4.174, 2.952], [4.174, 4.174, 4.428], [4.174, 8.349, 4.428], [0.0, 4.174, 4.428], [0.0, 0.0, 4.428], [4.183, 6.256, 5.911], [4.183, 2.092, 5.911], [-0.012, 6.256, 5.911], [-0.012, 2.092, 5.911], [6.26, 2.076, 7.409], [6.26, 6.271, 7.409], [2.086, 2.09, 7.372], [2.085, 6.258, 7.372], [6.258, -0.001, 8.916], [2.085, 8.349, 8.815], [6.258, 4.174, 8.888], [2.084, 4.174, 8.899], [4.173, 4.174, 10.368], [8.343, 4.173, 10.368], [8.365, -0.001, 10.383], [4.152, -0.001, 10.386], [8.294, 2.192, 12.101], [8.294, 6.155, 12.101], [4.214, 2.193, 12.102], [4.217, 6.154, 12.102], [2.081, -0.002, 12.234], [6.257, 4.173, 12.975], [4.172, 8.348, 13.34], [-0.01, 8.348, 13.338], [2.079, 2.051, 13.374], [2.081, 6.295, 13.374], [6.253, 2.263, 13.426], [6.255, 6.082, 13.427], [8.234, 4.173, 13.449], [4.271, 4.172, 13.452], [5.218, 1.074, 14.386], [5.219, 7.271, 14.386], [7.29, 1.074, 14.385], [7.291, 7.271, 14.385], [1.025, 5.221, 14.428], [1.024, 3.125, 14.428], [3.132, 5.221, 14.43], [3.132, 3.124, 14.429], [3.159, 7.299, 14.441], [3.157, 1.047, 14.44], [1.001, 1.048, 14.44], [1.002, 7.298, 14.44], [5.21, 3.137, 14.569], [5.21, 5.208, 14.569], [7.297, 3.137, 14.569], [7.298, 5.209, 14.57], [6.254, -0.002, 15.417], [2.078, 4.172, 15.466], [2.079, -0.002, 15.458], [4.163, 2.071, 15.555], [-0.007, 2.072, 15.555], [4.164, 6.274, 15.556], [8.344, 6.275, 15.555], [6.254, 4.173, 15.602], [7.274, 7.328, 16.535], [5.232, 1.017, 16.535], [7.273, 1.018, 16.535], [5.233, 7.328, 16.535], [3.108, 3.138, 16.548], [3.109, 5.206, 16.548], [1.05, 5.207, 16.549], [1.049, 3.138, 16.549], [3.106, 7.324, 16.546], [3.106, 1.02, 16.547], [1.051, 1.021, 16.547], [1.052, 7.325, 16.548], [5.196, 5.229, 16.6], [7.31, 3.116, 16.601], [7.311, 5.23, 16.6], [5.196, 3.115, 16.599], [4.169, -0.003, 17.592], [2.08, 6.262, 17.594], [4.156, 4.171, 17.62], [2.078, 2.082, 17.592], [8.338, -0.001, 17.593], [6.254, 6.274, 17.611], [8.351, 4.174, 17.621], [6.252, 2.071, 17.612], [5.207, 7.312, 18.654], [3.114, 5.222, 18.656], [5.212, 3.128, 18.662], [3.12, 1.036, 18.646], [1.039, 7.311, 18.647], [7.294, 5.217, 18.662], [1.045, 3.125, 18.656], [7.298, 1.032, 18.654], [1.045, 5.221, 18.657], [7.294, 3.129, 18.662], [1.039, 1.034, 18.647], [7.3, 7.314, 18.654], [5.21, 5.219, 18.662], [3.113, 3.123, 18.656], [5.206, 1.033, 18.654], [3.119, 7.31, 18.646], [2.08, -0.001, 19.709], [8.346, 6.263, 19.702], [2.08, 4.173, 19.712], [8.345, 2.081, 19.702], [6.252, -0.002, 19.71], [4.16, 6.265, 19.706], [6.253, 4.173, 19.713], [4.162, 2.084, 19.706], [3.125, 7.306, 20.757], [1.036, 5.221, 20.755], [3.124, 3.127, 20.758], [1.039, 1.046, 20.758], [7.301, 7.305, 20.757], [5.204, 5.221, 20.757], [7.301, 3.126, 20.755], [5.204, 1.04, 20.756], [7.298, 5.225, 20.756], [5.203, 3.126, 20.756], [7.298, 1.044, 20.755], [5.206, 7.303, 20.757], [3.128, 5.216, 20.758], [1.032, 3.129, 20.758], [3.123, 1.042, 20.758], [1.036, 7.305, 20.756], [8.344, 0.006, 21.806], [6.249, 6.263, 21.8], [8.337, 4.181, 21.803], [6.246, 2.085, 21.794], [4.165, -0.003, 21.808], [2.087, 6.261, 21.794], [4.166, 4.17, 21.808], [2.083, 2.088, 21.801]]}}, {"contact_face": "(100)", "contact_strains_percent": [-0.3, -0.3], "area_angstrom2": 87.1, "formula": "H120In40P49V70", "electron_barrier_eV": 0.34, "hole_barrier_eV": 0.99, "interface_energy_J_per_m2": 0.73, "k_mesh": [4, 4, 1], "largest_force_eV_per_angstrom": 0.08, "relaxation_settled": true, "thickest_mixed_layer_angstrom": 0.0, "contact_atoms": 190, "contact_atoms_over_3.6_angstrom_from_the_semiconductors": 119, "structure_from_the_learned_potential": {"lattice_angstrom": [[4.174, 8.349, 0.0], [-8.349, 4.174, 0.0], [-2.879, 0.426, 39.35]], "species": ["H", "H", "H", "H", "H", "H", "H", "H", "H", "H", "H", "H", "H", "H", "H", "H", "H", "H", "H", "H", "V", "V", "V", "V", "V", "V", "V", "V", "V", "V", "H", "H", "H", "H", "H", "H", "H", "H", "H", "H", "H", "H", "H", "H", "H", "H", "H", "H", "V", "H", "H", "V", "V", "V", "V", "V", "V", "V", "V", "V", "P", "P", "P", "P", "P", "P", "P", "In", "In", "In", "In", "In", "P", "P", "P", "P", "P", "In", "In", "In", "In", "In", "P", "P", "P", "P", "P", "In", "In", "In", "In", "In", "P", "P", "P", "P", "P", "In", "In", "In", "In", "In", "P", "P", "P", "P", "P", "In", "In", "In", "In", "In", "P", "P", "P", "P", "P", "In", "In", "In", "In", "In", "P", "P", "P", "P", "P", "In", "In", "In", "In", "In", "P", "P", "P", "P", "P", "In", "In", "In", "In", "In", "P", "P", "P", "P", "P", "P", "P", "H", "V", "V", "V", "V", "V", "V", "V", "V", "V", "V", "H", "H", "H", "H", "H", "H", "H", "H", "H", "H", "H", "H", "H", "H", "H", "H", "H", "H", "H", "V", "V", "V", "V", "V", "V", "V", "V", "V", "V", "H", "H", "H", "H", "H", "H", "H", "H", "H", "H", "H", "H", "H", "H", "H", "H", "H", "H", "H", "H", "V", "V", "V", "V", "V", "V", "V", "V", "V", "V", "H", "H", "H", "H", "H", "H", "H", "H", "H", "H", "H", "H", "H", "H", "H", "H", "H", "H", "H", "H", "V", "V", "V", "V", "V", "V", "V", "V", "V", "V", "H", "H", "H", "H", "H", "H", "H", "H", "H", "H", "H", "H", "H", "H", "H", "H", "H", "H", "H", "H", "V", "V", "V", "V", "V", "V", "V", "V", "V", "V"], "cartesian_positions_angstrom": [[-6.917, 6.042, -16.559], [-5.218, 7.319, -16.55], [-1.461, 2.264, -16.549], [1.025, 9.333, -16.536], [-5.65, 4.381, -16.54], [-4.404, 2.69, -16.532], [0.207, 3.523, -16.545], [1.89, 4.78, -16.543], [-0.226, 0.608, -16.541], [-3.958, 5.62, -16.525], [-4.808, 10.215, -16.528], [0.626, 6.442, -16.52], [-2.715, 3.95, -16.522], [-3.151, 11.468, -16.522], [-1.034, 5.182, -16.512], [2.267, 7.701, -16.523], [-3.523, 8.54, -16.496], [-0.64, 8.116, -16.48], [-1.892, 9.774, -16.489], [-2.299, 6.877, -16.465], [-5.452, 5.874, -15.531], [-2.93, 2.442, -15.523], [0.447, 4.972, -15.494], [-0.01, 2.069, -15.495], [3.724, 7.512, -15.486], [-5.016, 8.758, -15.483], [-5.859, 2.932, -15.477], [0.801, 7.896, -15.443], [-2.49, 5.419, -15.433], [-2.052, 8.295, -15.376], [-4.002, 5.706, -14.545], [-2.636, 3.897, -14.497], [-4.421, 2.652, -14.477], [-5.7, 4.385, -14.474], [-0.995, 5.117, -14.467], [-1.483, 2.198, -14.454], [-3.568, 8.553, -14.443], [-6.89, 6.101, -14.448], [-4.841, 10.223, -14.437], [-1.905, 9.85, -14.42], [0.277, 3.502, -14.432], [-3.135, 11.53, -14.435], [0.995, 9.367, -14.428], [-0.273, 0.629, -14.428], [-5.207, 7.297, -14.425], [0.629, 6.42, -14.42], [1.887, 4.775, -14.391], [2.276, 7.698, -14.379], [-4.157, 4.174, -13.576], [-1.922, 8.096, -13.535], [-2.498, 5.684, -13.47], [-0.905, 6.607, -13.416], [-1.194, 3.622, -13.375], [-0.48, 9.548, -13.368], [-7.142, 4.67, -13.375], [-3.666, 7.067, -13.377], [-3.379, 10.064, -13.369], [2.447, 9.164, -13.236], [-6.617, 7.492, -13.222], [2.066, 6.224, -13.22], [-3.114, 2.619, -12.187], [-5.251, 5.69, -12.185], [0.64, 7.909, -12.172], [-4.814, 8.718, -12.087], [0.28, 4.99, -12.08], [-4.488, 11.676, -12.078], [0.003, 2.067, -11.987], [-2.086, 10.273, -10.835], [-1.979, 6.413, -10.736], [2.088, 6.258, -10.314], [-1.898, 2.106, -10.021], [-6.446, 6.239, -10.013], [-2.074, 8.371, -9.003], [-6.299, 3.935, -8.958], [-2.05, 4.39, -8.928], [2.094, 8.299, -8.738], [2.071, 4.222, -8.729], [-0.083, 8.392, -7.395], [-4.188, 4.176, -7.478], [-4.086, 8.312, -7.407], [0.059, -0.08, -7.338], [-0.056, 4.242, -7.315], [-4.174, 2.125, -5.931], [-4.173, 6.228, -5.937], [-4.164, 10.37, -5.888], [0.001, 2.077, -5.937], [-0.008, 6.326, -5.884], [2.087, 6.262, -4.428], [-2.087, 2.087, -4.428], [-2.087, 6.262, -4.428], [-2.087, 10.436, -4.428], [-6.262, 6.262, -4.428], [2.087, 8.349, -2.952], [-2.087, 4.174, -2.952], [-2.087, 8.349, -2.952], [-6.262, 4.174, -2.952], [2.087, 4.174, -2.952], [-4.174, 8.349, -1.476], [0.0, 0.0, -1.476], [0.0, 4.174, -1.476], [0.0, 8.349, -1.476], [-4.174, 4.174, -1.476], [-4.174, 10.436, 0.0], [0.0, 2.087, 0.0], [0.0, 6.262, 0.0], [-4.174, 2.087, 0.0], [-4.174, 6.262, 0.0], [-2.087, 6.262, 1.476], [-2.087, 10.436, 1.476], [-6.262, 6.262, 1.476], [2.087, 6.262, 1.476], [-2.087, 2.087, 1.476], [-2.087, 8.349, 2.952], [-6.262, 4.174, 2.952], [2.087, 4.174, 2.952], [2.087, 8.349, 2.952], [-2.087, 4.174, 2.952], [0.0, 4.174, 4.428], [0.0, 8.349, 4.428], [-4.174, 4.174, 4.428], [-4.174, 8.349, 4.428], [0.0, 0.0, 4.428], [0.031, 6.262, 5.936], [-4.246, 2.076, 5.886], [-4.101, 6.272, 5.886], [-4.203, 10.433, 5.935], [0.002, 2.087, 5.933], [-6.183, 6.324, 7.317], [2.089, 6.266, 7.467], [-2.163, 2.035, 7.315], [-2.047, 6.358, 7.415], [-2.127, 10.34, 7.415], [-6.214, 4.192, 8.72], [-2.135, 4.159, 8.729], [1.863, 8.389, 8.927], [-6.044, 8.317, 8.932], [-2.1, 8.346, 9.034], [-0.023, 0.2, 10.005], [0.018, 3.988, 10.022], [-4.181, 4.141, 10.303], [-0.136, 8.368, 10.789], [-4.067, 8.33, 10.8], [0.033, 2.072, 11.987], [-2.912, 2.346, 12.08], [-1.667, 11.065, 12.078], [-5.364, 5.971, 12.087], [-2.464, 5.525, 12.117], [3.636, 7.323, 12.165], [0.578, 5.184, 12.188], [-2.136, 8.124, 13.064], [-4.157, 4.15, 13.22], [-1.216, 3.784, 13.225], [-7.07, 4.517, 13.23], [-3.322, 9.951, 13.338], [-0.882, 6.731, 13.356], [-0.37, 9.569, 13.369], [-3.676, 7.106, 13.375], [1.614, 3.278, 13.365], [-1.552, 0.86, 13.375], [2.122, 6.237, 13.567], [-2.687, 3.96, 14.378], [-5.61, 4.354, 14.388], [-5.219, 7.297, 14.407], [-3.942, 5.616, 14.41], [-1.029, 5.24, 14.414], [-6.879, 5.976, 14.421], [1.116, 9.362, 14.422], [-3.102, 11.435, 14.425], [-4.349, 2.704, 14.429], [-1.409, 2.334, 14.429], [0.175, 3.541, 14.442], [-1.857, 9.778, 14.446], [-0.575, 8.118, 14.448], [-0.112, 0.598, 14.446], [-3.55, 8.537, 14.459], [0.586, 6.485, 14.466], [1.886, 4.71, 14.476], [2.342, 7.767, 14.475], [-4.721, 10.181, 14.492], [-2.483, 5.44, 15.454], [-5.402, 5.813, 15.469], [-1.637, 11.254, 15.477], [-2.885, 2.509, 15.474], [0.88, 7.921, 15.476], [-2.062, 8.297, 15.473], [-5.001, 8.735, 15.48], [0.031, 2.073, 15.489], [0.397, 4.995, 15.511], [-4.522, 11.675, 15.518], [-2.686, 3.964, 16.523], [-2.272, 6.863, 16.517], [1.082, 9.388, 16.524], [-1.849, 9.782, 16.524], [-5.604, 4.361, 16.528], [-5.199, 7.272, 16.526], [-3.526, 8.54, 16.525], [-0.59, 8.124, 16.523], [-3.944, 5.619, 16.524], [-4.35, 2.699, 16.527], [-6.857, 6.033, 16.535], [-1.432, 2.288, 16.534], [1.89, 4.782, 16.535], [2.337, 7.711, 16.538], [0.652, 6.462, 16.537], [-4.766, 10.197, 16.54], [-1.046, 5.211, 16.544], [0.227, 3.525, 16.546], [-0.167, 0.62, 16.548], [-3.074, 11.456, 16.551], [-0.811, 6.673, 17.573], [-1.232, 3.747, 17.582], [-1.64, 0.826, 17.578], [2.117, 6.247, 17.576], [-3.732, 7.08, 17.567], [-4.145, 4.163, 17.572], [-0.388, 9.59, 17.57], [-6.651, 7.499, 17.578], [-7.059, 4.58, 17.585], [-3.307, 9.996, 17.579], [0.654, 6.458, 18.626], [0.236, 3.537, 18.631], [-0.176, 0.613, 18.632], [-4.768, 10.211, 18.632], [-2.271, 6.876, 18.624], [-2.689, 3.956, 18.628], [1.071, 9.38, 18.625], [-5.187, 7.291, 18.63], [-5.599, 4.369, 18.633], [-1.845, 9.793, 18.628], [-3.099, 11.459, 18.632], [-3.52, 8.535, 18.629], [-3.936, 5.621, 18.626], [-4.354, 2.698, 18.625], [2.331, 7.708, 18.629], [1.914, 4.784, 18.632], [-6.852, 6.038, 18.633], [-0.597, 8.129, 18.628], [-1.012, 5.208, 18.63], [-1.427, 2.283, 18.63], [-2.478, 5.422, 19.676], [-2.895, 2.493, 19.675], [0.868, 7.918, 19.676], [0.453, 5.001, 19.681], [-5.393, 5.836, 19.684], [-5.815, 2.907, 19.68], [-2.062, 8.335, 19.682], [0.036, 2.078, 19.68], [-4.558, 11.675, 19.682], [-4.977, 8.753, 19.684], [-1.009, 5.214, 20.721], [-1.431, 2.283, 20.72], [2.326, 7.703, 20.729], [1.914, 4.791, 20.738], [-3.932, 5.63, 20.736], [-4.351, 2.699, 20.726], [-0.596, 8.124, 20.723], [-6.851, 6.048, 20.736], [-3.1, 11.461, 20.736], [-3.518, 8.538, 20.745], [-4.769, 10.211, 20.738], [-5.176, 7.292, 20.744], [-5.601, 4.369, 20.729], [-1.858, 9.794, 20.731], [0.667, 6.458, 20.732], [0.259, 3.536, 20.73], [-0.172, 0.611, 20.728], [-2.27, 6.876, 20.738], [-2.683, 3.953, 20.722], [1.073, 9.379, 20.724], [-4.142, 4.168, 21.778], [-0.391, 9.583, 21.77], [-0.8, 6.672, 21.777], [-1.218, 3.753, 21.761], [-7.059, 4.586, 21.783], [-3.319, 10.0, 21.796], [-3.726, 7.087, 21.812], [-1.641, 0.822, 21.77], [2.123, 6.249, 21.792], [-6.627, 7.509, 21.797]]}, "structure_relaxed_in_r2scan": {"lattice_angstrom": [[4.174, 8.349, 0.0], [-8.349, 4.174, 0.0], [-2.89, 0.433, 39.336]], "species": ["H", "H", "H", "H", "H", "H", "H", "H", "H", "H", "H", "H", "H", "H", "H", "H", "H", "H", "H", "H", "V", "V", "V", "V", "V", "V", "V", "V", "V", "V", "H", "H", "H", "H", "H", "H", "H", "H", "H", "H", "H", "H", "H", "H", "H", "H", "H", "H", "V", "H", "H", "V", "V", "V", "V", "V", "V", "V", "V", "V", "P", "P", "P", "P", "P", "P", "P", "In", "In", "In", "In", "In", "P", "P", "P", "P", "P", "In", "In", "In", "In", "In", "P", "P", "P", "P", "P", "In", "In", "In", "In", "In", "P", "P", "P", "P", "P", "In", "In", "In", "In", "In", "P", "P", "P", "P", "P", "In", "In", "In", "In", "In", "P", "P", "P", "P", "P", "In", "In", "In", "In", "In", "P", "P", "P", "P", "P", "In", "In", "In", "In", "In", "P", "P", "P", "P", "P", "In", "In", "In", "In", "In", "P", "P", "P", "P", "P", "P", "P", "H", "V", "V", "V", "V", "V", "V", "V", "V", "V", "V", "H", "H", "H", "H", "H", "H", "H", "H", "H", "H", "H", "H", "H", "H", "H", "H", "H", "H", "H", "V", "V", "V", "V", "V", "V", "V", "V", "V", "V", "H", "H", "H", "H", "H", "H", "H", "H", "H", "H", "H", "H", "H", "H", "H", "H", "H", "H", "H", "H", "V", "V", "V", "V", "V", "V", "V", "V", "V", "V", "H", "H", "H", "H", "H", "H", "H", "H", "H", "H", "H", "H", "H", "H", "H", "H", "H", "H", "H", "H", "V", "V", "V", "V", "V", "V", "V", "V", "V", "V", "H", "H", "H", "H", "H", "H", "H", "H", "H", "H", "H", "H", "H", "H", "H", "H", "H", "H", "H", "H", "V", "V", "V", "V", "V", "V", "V", "V", "V", "V"], "cartesian_positions_angstrom": [[-6.923, 6.038, -16.526], [-5.208, 7.314, -16.53], [-1.447, 2.251, -16.52], [1.025, 9.308, -16.514], [-5.646, 4.376, -16.538], [-4.397, 2.678, -16.532], [0.212, 3.509, -16.508], [1.881, 4.779, -16.521], [-0.221, 0.604, -16.503], [-3.962, 5.614, -16.533], [-4.8, 10.216, -16.507], [0.629, 6.435, -16.496], [-2.707, 3.923, -16.531], [-3.15, 11.468, -16.509], [-1.025, 5.164, -16.512], [2.271, 7.689, -16.489], [-3.531, 8.533, -16.487], [-0.624, 8.104, -16.454], [-1.881, 9.768, -16.482], [-2.3, 6.869, -16.457], [-5.454, 5.867, -15.524], [-2.922, 2.421, -15.523], [0.447, 4.958, -15.47], [-0.005, 2.056, -15.436], [3.73, 7.507, -15.462], [-5.033, 8.757, -15.483], [-5.851, 2.928, -15.478], [0.826, 7.876, -15.436], [-2.494, 5.388, -15.471], [-2.061, 8.297, -15.403], [-3.978, 5.734, -14.558], [-2.632, 3.877, -14.514], [-4.409, 2.643, -14.47], [-5.689, 4.392, -14.465], [-1.0, 5.137, -14.465], [-1.486, 2.201, -14.42], [-3.578, 8.531, -14.461], [-6.879, 6.088, -14.401], [-4.843, 10.218, -14.399], [-1.892, 9.832, -14.431], [0.279, 3.498, -14.381], [-3.134, 11.498, -14.414], [0.978, 9.345, -14.409], [-0.271, 0.615, -14.376], [-5.208, 7.301, -14.41], [0.618, 6.421, -14.39], [1.888, 4.774, -14.33], [2.279, 7.684, -14.336], [-4.13, 4.195, -13.634], [-1.984, 8.092, -13.474], [-2.491, 5.633, -13.365], [-0.925, 6.606, -13.421], [-1.216, 3.641, -13.388], [-0.504, 9.569, -13.357], [-7.129, 4.642, -13.373], [-3.638, 7.057, -13.392], [-3.345, 10.013, -13.384], [2.441, 9.184, -13.258], [-6.619, 7.459, -13.218], [2.074, 6.23, -13.182], [-3.159, 2.63, -12.193], [-5.194, 5.686, -12.19], [0.602, 7.907, -12.153], [-4.802, 8.704, -12.076], [0.234, 5.004, -12.067], [-4.426, 11.633, -12.069], [-0.019, 2.06, -12.017], [-2.037, 10.312, -10.836], [-2.058, 6.444, -10.739], [2.081, 6.254, -10.314], [-1.91, 2.128, -10.04], [-6.437, 6.256, -10.049], [-2.081, 8.398, -9.003], [-6.287, 3.959, -8.973], [-2.058, 4.406, -8.939], [2.103, 8.313, -8.749], [2.063, 4.222, -8.722], [-0.073, 8.39, -7.406], [-4.182, 4.179, -7.478], [-4.094, 8.322, -7.408], [0.065, -0.073, -7.348], [-0.064, 4.244, -7.318], [-4.175, 2.124, -5.926], [-4.174, 6.235, -5.929], [-4.164, 10.382, -5.883], [-0.0, 2.08, -5.927], [-0.01, 6.328, -5.88], [2.087, 6.262, -4.428], [-2.087, 2.087, -4.428], [-2.087, 6.262, -4.428], [-2.087, 10.436, -4.428], [-6.262, 6.262, -4.428], [2.087, 8.349, -2.952], [-2.087, 4.174, -2.952], [-2.087, 8.349, -2.952], [-6.262, 4.174, -2.952], [2.087, 4.174, -2.952], [-4.174, 8.349, -1.476], [0.0, 0.0, -1.476], [0.0, 4.174, -1.476], [0.0, 8.349, -1.476], [-4.174, 4.174, -1.476], [-4.174, 10.436, 0.0], [0.0, 2.087, 0.0], [0.0, 6.262, 0.0], [-4.174, 2.087, 0.0], [-4.174, 6.262, 0.0], [-2.087, 6.262, 1.476], [-2.087, 10.436, 1.476], [-6.262, 6.262, 1.476], [2.087, 6.262, 1.476], [-2.087, 2.087, 1.476], [-2.087, 8.349, 2.952], [-6.262, 4.174, 2.952], [2.087, 4.174, 2.952], [2.087, 8.349, 2.952], [-2.087, 4.174, 2.952], [0.0, 4.174, 4.428], [0.0, 8.349, 4.428], [-4.174, 4.174, 4.428], [-4.174, 8.349, 4.428], [0.0, 0.0, 4.428], [0.028, 6.263, 5.93], [-4.236, 2.077, 5.883], [-4.106, 6.272, 5.882], [-4.199, 10.434, 5.93], [0.001, 2.088, 5.926], [-6.186, 6.327, 7.326], [2.09, 6.262, 7.47], [-2.158, 2.026, 7.331], [-2.052, 6.348, 7.422], [-2.117, 10.346, 7.419], [-6.215, 4.197, 8.725], [-2.121, 4.154, 8.74], [1.878, 8.376, 8.949], [-6.039, 8.324, 8.948], [-2.08, 8.348, 9.034], [-0.012, 0.174, 10.043], [0.03, 3.989, 10.051], [-4.173, 4.161, 10.307], [-0.106, 8.299, 10.796], [-4.052, 8.38, 10.796], [0.022, 2.074, 12.016], [-2.944, 2.301, 12.069], [-1.683, 11.058, 12.064], [-5.342, 6.023, 12.073], [-2.449, 5.585, 12.116], [3.631, 7.262, 12.185], [0.593, 5.231, 12.196], [-2.084, 8.251, 13.036], [-4.152, 4.154, 13.18], [-1.195, 3.796, 13.245], [-7.096, 4.516, 13.232], [-3.312, 9.903, 13.351], [-0.834, 6.769, 13.349], [-0.423, 9.535, 13.37], [-3.676, 7.14, 13.373], [1.622, 3.284, 13.37], [-1.571, 0.855, 13.374], [2.122, 6.238, 13.642], [-2.696, 3.963, 14.331], [-5.601, 4.36, 14.33], [-5.202, 7.294, 14.396], [-3.936, 5.634, 14.38], [-1.035, 5.263, 14.403], [-6.874, 5.975, 14.372], [1.085, 9.373, 14.404], [-3.088, 11.443, 14.407], [-4.35, 2.711, 14.385], [-1.418, 2.339, 14.376], [0.177, 3.549, 14.407], [-1.857, 9.79, 14.469], [-0.585, 8.118, 14.468], [-0.122, 0.596, 14.402], [-3.536, 8.524, 14.475], [0.578, 6.489, 14.477], [1.876, 4.706, 14.478], [2.353, 7.777, 14.473], [-4.693, 10.181, 14.494], [-2.495, 5.416, 15.445], [-5.409, 5.814, 15.454], [-1.622, 11.274, 15.478], [-2.881, 2.511, 15.453], [0.885, 7.923, 15.486], [-2.058, 8.31, 15.517], [-5.002, 8.739, 15.489], [0.029, 2.073, 15.434], [0.396, 4.987, 15.516], [-4.518, 11.687, 15.521], [-2.688, 3.967, 16.49], [-2.276, 6.846, 16.495], [1.087, 9.399, 16.513], [-1.844, 9.802, 16.522], [-5.6, 4.374, 16.507], [-5.205, 7.267, 16.517], [-3.525, 8.547, 16.531], [-0.588, 8.121, 16.531], [-3.941, 5.621, 16.497], [-4.341, 2.698, 16.506], [-6.862, 6.032, 16.498], [-1.429, 2.288, 16.497], [1.887, 4.778, 16.538], [2.34, 7.713, 16.539], [0.648, 6.462, 16.537], [-4.764, 10.205, 16.541], [-1.061, 5.215, 16.518], [0.225, 3.513, 16.517], [-0.167, 0.635, 16.518], [-3.067, 11.453, 16.53], [-0.815, 6.66, 17.569], [-1.236, 3.745, 17.552], [-1.635, 0.829, 17.563], [2.115, 6.245, 17.576], [-3.729, 7.076, 17.559], [-4.143, 4.161, 17.551], [-0.385, 9.592, 17.566], [-6.658, 7.488, 17.566], [-7.056, 4.574, 17.556], [-3.304, 10.008, 17.579], [0.65, 6.459, 18.621], [0.231, 3.537, 18.616], [-0.174, 0.609, 18.616], [-4.77, 10.208, 18.626], [-2.274, 6.872, 18.617], [-2.688, 3.956, 18.611], [1.074, 9.376, 18.616], [-5.188, 7.292, 18.618], [-5.599, 4.368, 18.614], [-1.844, 9.793, 18.624], [-3.1, 11.469, 18.622], [-3.523, 8.537, 18.623], [-3.936, 5.618, 18.611], [-4.355, 2.705, 18.611], [2.325, 7.714, 18.621], [1.91, 4.776, 18.624], [-6.856, 6.031, 18.616], [-0.597, 8.128, 18.621], [-1.018, 5.2, 18.619], [-1.429, 2.288, 18.613], [-2.477, 5.417, 19.67], [-2.895, 2.493, 19.662], [0.863, 7.915, 19.675], [0.45, 4.999, 19.674], [-5.392, 5.832, 19.671], [-5.817, 2.906, 19.67], [-2.062, 8.331, 19.676], [0.034, 2.072, 19.669], [-4.564, 11.668, 19.674], [-4.978, 8.749, 19.682], [-1.013, 5.215, 20.722], [-1.432, 2.288, 20.719], [2.324, 7.706, 20.727], [1.909, 4.794, 20.73], [-3.934, 5.629, 20.731], [-4.354, 2.688, 20.722], [-0.599, 8.123, 20.725], [-6.854, 6.046, 20.724], [-3.103, 11.452, 20.726], [-3.519, 8.534, 20.738], [-4.773, 10.212, 20.733], [-5.18, 7.288, 20.736], [-5.6, 4.368, 20.718], [-1.856, 9.791, 20.728], [0.66, 6.458, 20.732], [0.247, 3.536, 20.723], [-0.184, 0.611, 20.72], [-2.273, 6.873, 20.738], [-2.678, 3.951, 20.72], [1.064, 9.382, 20.723], [-4.139, 4.151, 21.767], [-0.395, 9.572, 21.784], [-0.803, 6.671, 21.783], [-1.214, 3.754, 21.778], [-7.066, 4.576, 21.763], [-3.315, 9.991, 21.786], [-3.73, 7.086, 21.806], [-1.651, 0.826, 21.773], [2.12, 6.249, 21.785], [-6.641, 7.511, 21.781]]}}], "notes_on_the_results": {"notes": ["in cells 1 and 2 the two interfaces together are rich in the semiconductor's anions, as the search could choose among a face's endings and add atoms; a real contact with fewer to draw on could have another barrier", "at electron barriers under 0.09 eV the Fermi level is inside r²SCAN's own conduction band, whose electrons may hold the barrier up", "the search could add or remove atoms at the chemical potentials given, as if from a reservoir, and the interface energy includes what that gained; had the two crystals been their only source, with pure elements left over, the same cells would give 1.36 J/m², or less if those elements reacted in turn"]}, "run_times": ["structure search with the learned potential PET-MAD, 4 runs (213 to 279 atoms): 862 to 1,593 s each on 16 vCPUs (AMD EPYC, Intel Xeon).", "r²SCAN relaxation in our DFT code, 2 runs (224 to 279 atoms): 322 to 417 s each on 16 vCPUs (AMD EPYC).", "r²SCAN single point in our DFT code (224 atoms): 907 s on 16 vCPUs (AMD EPYC).", "r²SCAN single point in our DFT code (279 atoms): 308 s on 60 vCPUs (AMD EPYC)."]}